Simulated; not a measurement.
{"fragment": "SiH3CH3", "formula": "SiCH6", "covered_by": "CH3*, 8 in the cell, or 7.6 a nm²", "face": "δ-Ni₂Si(100)", "about": "Part of a network of reactions for the thermal atomic layer deposition of Ni2Si on itself. The slab was cut from the crystal at rev-vdW-DF2's lattice (a = 5.016, b = 3.715, c = 7.040 Å), and is 6.9 Å thick, with its lowest 44% of atoms held and Ni outermost. In rev-vdW-DF2 it had the lowest surface energy, by only 1 to 3%, of 57 endings of 9 low-index faces that aren't polar, each in its smallest cell, at chemical potentials midway between those of the film's equilibria with its two neighbouring solids. In rev-vdW-DF2's tests of this slab with Cl, CO and an adatom, a finer k-mesh than the energies' moved an energy of adsorption by up to 0.007 eV (0.5%), a wider cell (where the site was the same) by 0.009 eV (0.7%), and more held layers by 0.07 eV (5.0%), where the percentages are of those energies' mean size. The film is taken to be this form of the crystal, though it may grow in another, or be amorphous.", "method": "Plane-wave PAW DFT in our DFT code. rev-vdW-DF2 made the structures and vibrations, from starts that learned potentials proposed, and r²SCAN+rVV10, optB88-vdW and RPBE are single points on those structures. optB88-vdW is close kin to rev-vdW-DF2, so their agreement shows little. RPBE has no dispersion, so it binds large fragments too weakly, to the slab and to each other. A star marks what is adsorbed. Energies are electronic, with no zero-point energy unless they say so. PET-MAD ran with D3 dispersion. The slab is Ni48Si24, with its lowest 32 atoms held, in a cell of 1.05 nm² by 27.5 Å, with a dipole correction. Its k-mesh is 2×2 shifted for structures and 3×3 for energies, which are extrapolated from a Gaussian smearing of 0.2 eV. Each energy had a search for lower electronic states. rev-vdW-DF2's also tested for a magnet, and the other methods have spin only where it found one. In a bond or a structure the slab's atoms are marked (s) and the layer's (l), and z is from the slab's highest atom under the layer alone. Atoms count as bonded within 1.22 times the sum of their covalent radii plus 0.1 Å, and hollows of different stacking aren't told apart. Wavenumbers are with the slab held still, so by the reduced mass the stretch of a bond to one of its atoms is too low, by up to about half where that atom is much the lighter. The layer is held still too, so the stretch of a heavy atom's bond to one of its light atoms can be several times too low. The layer's copies are spectators, and whatever the equation names is added to them. Every structure has that same count, which stay whole on the slab but are arranged anew, and its energy is taken against the layer alone, as its own search arranged it, which needn't be the lowest way. What is added can squeeze the spectators into the rest of a small cell, which can cost more than on a wide face at this coverage. Only a metal atom that is added, bare or in a complex, may bond to spectators, and not if one of its ligands is their like. Any other bond to one counts as another species, and so as another step. Whether such a layer would form, or last at a process's temperature, isn't tested here.", "the_layer_alone_in_rev-vdW-DF2": {"copies_by_their_bonds": {"C to 1 Ni and 1 Si": 4, "C to 2 Ni": 2, "C to 1 Ni": 2}}, "known_errors": ["Against 9 binding energies of H, O and small molecules on Ru, Rh and Ir, derived from measurements, the mean absolute error was 0.33 eV (29% of the mean size) in rev-vdW-DF2, 0.49 (43%) in r²SCAN+rVV10, 0.33 (29%) in optB88-vdW and 0.29 (25%) in RPBE. In rev-vdW-DF2, all of them were too strong. RPBE's error is mostly that of NH₃ and two alkanes, which it binds too weakly or not at all. In rev-vdW-DF2, 7 differences between them of over 0.2 eV (0.61 on average) were 25% off, and 100% had the right sign. So rev-vdW-DF2 missed our pass mark (0.2 eV and 25%, with differences under 50% off and 85% right in sign). Trends between faces are barely tested. No measured case had a halogen, a precursor or a large ligand, or was on Mo or a compound.", "That check is of clean faces. Among spectators only two values were checked, water's binding among O on Ru and CO's barrier to burning among O on Rh (with 0.44 of a layer, against the measured 0.5), and the mean absolute error was 0.18 eV (20% of the mean size) in rev-vdW-DF2, 0.33 (37%) in r²SCAN+rVV10, 0.18 (21%) in optB88-vdW and 0.27 (30%) in RPBE. These are too few for a pass.", "A lower arrangement may exist. A fragment that is no step's reactant has seldom had such a start.", "Of 161 random states and tops on covered faces, a search twice as long from another seed found one lower by over 0.1 eV for 29 (18%), by 1.12 eV at most, and only a higher one for 25. It found one for 1 of the 2 that had none.", "In 14 random cases with no spin in the narrower cells, VASP's r²SCAN+rVV10 gave the saddles' heights over their two ends within 0.008 eV of this program's on average (1.0% of their mean size), and 0.04 eV at worst."], "search": "The learned potential PET-MAD relaxed 56 starts, and then 32 changes to the lowest. The starts brought the free molecule down onto the layer or into a hole in it, or took its poses from the clean face, so a lower form may lie behind a barrier. Some were set aside, as a spectator rose out of contact with the slab (5 starts); one of the slab's atoms left its site (1 start). Another learned potential relaxed the lowest again. DFT relaxed 6 of the proposed structures.", "reaction": "SiH3CH3(g) → SiH3CH3*", "its_energy_eV": {"covered": {"rev-vdW-DF2": -0.24, "r²SCAN+rVV10": -0.25, "optB88-vdW": -0.33, "RPBE": 0.12, "range": "0.45 eV, 191% of their mean size (0.09 eV without RPBE)", "signs": "differ, but only by RPBE's"}, "clean": {"rev-vdW-DF2": -1.8, "r²SCAN+rVV10": -2.1, "optB88-vdW": -1.67, "RPBE": -1.05}}, "rise_from_the_clean_face_eV": {"rev-vdW-DF2": 1.56, "r²SCAN+rVV10": 1.85, "optB88-vdW": 1.34, "RPBE": 1.17, "range": "0.68 eV, 46% of their mean size (0.51 eV without RPBE)", "signs": "agree"}, "entrance": {"about": "A rough estimate of what it costs to get through the layer. PET-MAD pressed the molecule through the layer onto the slab and lifted it off in several ways, and DFT relaxed only the highest point of the lowest one or two, with the height of its centre held and springs that keep its bonds from stretching far, which can raise it. A point whose layer then moved by over 0.8 Å is passed over, so the easiest way in may be lower. It lay 1.6 Å from the slab. That is no saddle, it includes any rearranging of the layer, and the factor has no entropy. The layer moved by up to 0.3 Å in that relaxation, so a point further in may lie higher.", "above_the_free_molecule_eV": {"rev-vdW-DF2": 0.8, "r²SCAN+rVV10": 0.68, "optB88-vdW": 0.86, "RPBE": 2.0, "range": "1.32 eV, 122% of their mean size (0.18 eV without RPBE)", "signs": "agree"}, "°C": [200, 300, 400], "log10_Boltzmann_factor": {"rev-vdW-DF2": [-8.5, -7.1, -6.0], "r²SCAN+rVV10": [-7.2, -6.0, -5.1], "optB88-vdW": [-9.1, -7.5, -6.4], "RPBE": [-21.3, -17.6, -15.0], "range": [14.1, 11.6, 9.9], "range_without_RPBE": [1.9, 1.5, 1.3]}}, "in_rev-vdW-DF2": {"bonded": "it lies clear of the slab", "bonded_on_the_clean_face": "Si to 2 Ni; H to 1 Ni (×2)", "bonds_to_the_slab_Å": "none, and the nearest contact is 4.66 Å", "own_bonds_Å": {"C1–H2": 1.1, "C1–H3": 1.1, "C1–H4": 1.1, "C1–Si5": 1.88, "Si5–H6": 1.49, "Si5–H7": 1.5, "Si5–H8": 1.49}, "bader_charge_e": -0.0, "bader_charges_e": {"C1": -0.71, "H2": 0.01, "H3": 0.01, "H4": 0.02, "Si5": 2.66, "H6": -0.67, "H7": -0.67, "H8": -0.67}, "work_function_eV": {"the_layer_alone": 4.36, "with_it": 4.35}, "wavenumbers_cm-1": "32 42 50 62 83 96 208 507 512 682 857 858 914 934 935 1243 1409 1411 2146 2151 2159 2950 3025 3026", "to_the_nearest_spectators_Å": ["H7–H(l) 2.52", "H3–H(l) 2.55", "H8–H(l) 2.78"], "structure_Å": "C1 0.00 0.00 4.59; H2 -0.14 0.82 5.31; H3 -0.17 0.41 3.58; H4 -0.77 -0.76 4.78; Si5 1.72 -0.73 4.75; H6 1.95 -1.25 6.13; H7 1.91 -1.86 3.79; H8 2.77 0.30 4.46; H(l) 1.96 -3.66 2.03; H(l) -2.18 0.18 2.02; H(l) 4.04 1.37 2.23"}, "notes": ["SiH3CH3* is bound differently on the clean face (Si to 2 Ni; H to 1 Ni (×2)), so the two faces' values are of unlike states."], "doubts": ["Some of these results are doubtful; see the notes after them."], "notes_on_the_results": {"doubts": ["On PET-MAD 7 of 40 starts of SiH3CH3* on the clean face broke up, so it may split as it lands. Its state is only the lowest that stayed whole."]}, "run_times": ["a search for a fragment's layers with the learned potential PET-MAD (128 atoms): 4,449 s on 16 vCPUs (AMD EPYC).", "anneals by molecular dynamics, and relaxations with a learned potential, and not DFT (104 atoms): 88 s on one shared H100.", "relaxations with a learned potential, and not DFT, 2 runs (104 to 112 atoms): 2 s each on one shared H100.", "rev-vdW-DF2 relaxation of a slab in our DFT code, 10 runs (104 to 112 atoms): 66 to 760 s each on 16 vCPUs (AMD EPYC, Intel Xeon).", "rev-vdW-DF2 single point on a slab in our DFT code, with a search for lower electronic states, 7 runs (104 to 112 atoms): 41 to 848 s each on 16 vCPUs (AMD EPYC, Intel Xeon).", "a search for a fragment's poses with the learned potential PET-MAD (80 atoms): 400 s on 16 vCPUs (AMD EPYC).", "a search for a fragment's poses among spectators with the learned potential PET-MAD (112 atoms): 819 s on 16 vCPUs (AMD EPYC).", "r²SCAN+rVV10 single point on a slab in our DFT code, with a search for lower electronic states, 4 runs (104 to 112 atoms): 155 to 245 s each on 16 vCPUs (AMD EPYC, Intel Xeon).", "optB88-vdW single point on a slab in our DFT code, with a search for lower electronic states, 4 runs (104 to 112 atoms): 78 to 194 s each on 16 vCPUs (Intel Xeon).", "RPBE single point on a slab in our DFT code, with a search for lower electronic states, 4 runs (104 to 112 atoms): 45 to 124 s each on 16 vCPUs (AMD EPYC, Intel Xeon).", "rev-vdW-DF2 force constants of an adsorbate by finite differences in our DFT code, 2 runs (112 atoms): 491 to 603 s each on 16 vCPUs (AMD EPYC, Intel Xeon).", "rev-vdW-DF2 relaxation with a molecule's height held in our DFT code, with the learned potential PET-MAD choosing the steps, 2 runs (112 atoms): 75 to 101 s each on 16 vCPUs (AMD EPYC)."]}